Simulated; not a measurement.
{"formula": "PbInCl3", "space_group": "R-3", "property": "refractive index and optical absorption", "method": {"name": "r²SCAN+rVV10 by independent particles, moved to HSE06's gap, without excitons, local fields, phonons or spin–orbit coupling", "program": "dft", "known_error": "In our tests on 54 crystals with direct gaps over 1.2 eV, it missed the refractive index measured below the gap by 3% on average, while Abbe numbers were about a quarter too high, and absorption near the edge was often only half the measured."}, "notes": ["If p, d or f levels of Pb form a band edge, spin–orbit coupling mixes them, which can brighten a weak or forbidden transition, though not one that parity forbids.", "The onsets share the error of HSE06's gap. In our tests on 56 compounds of Tl, Pb or Bi, HSE06 without spin–orbit coupling missed the measured gap by 0.5 eV on average, and was usually too wide.", "If this is a halide perovskite, its gap with the coupling is far too narrow: in our tests by 0.5 eV with germanium, and in static cubic cells by 1.1 to 2.1 with tin and 1.5 with lead.", "Coordinates of k are in the reciprocal axes of the conventional cell.", "The remaining notes are on the crystal's structure and ground state.", "Without spin–orbit coupling, the gap in r²SCAN+rVV10 of a halide of Tl or Pb is typically about 10% too narrow.", "With spin–orbit coupling a gap in r²SCAN+rVV10 is usually too narrow, so it needn't be nearer the real one than the gap without."], "caution": "Some of these results are doubtful; see the notes after them.", "values": {"refractive_index_at_long_wavelengths": 2.16, "electronic_permittivity": 4.65, "refractive_index_at_589_nm": 2.28, "refractive_index_at_589_nm_by_polarisation": {"across c": 2.23, "along c": 2.38}, "birefringence_at_long_wavelengths": 0.089, "birefringence_at_589_nm": 0.151, "abbe_number": 12, "onset_of_direct_absorption_at_1_per_μm_eV": 3.26, "onset_above_band_gap_eV": 0.25, "onset_of_direct_absorption_at_10_per_μm_eV": 3.41, "direct_absorption_at_589_nm_per_μm": 0, "efficiency_of_an_ideal_solar_cell_0.5_μm_thick_by_direct_absorption_percent": 2.3}, "structure": {"cell": {"a": 7.922, "c": 16.548}, "sites": [["Pb", "6c", 0, 0, 0.146], ["In", "6c", 0, 0, 0.3926], ["Cl", "18f", 0.0528, 0.4185, 0.4088]], "relaxed_in": "r²SCAN+rVV10", "starting_structure": "a calculated one from the Alexandria database"}, "ground_state": {"method": "r²SCAN+rVV10", "program": "dft", "energy_above_hull_meV_per_atom": 62, "magnetic_order": "none"}, "notes_on_the_results": {"notes": ["Every transition is moved up by 0.53 eV, which makes the least direct gap 3.26 eV, as in HSE06. The band gap in HSE06 is 3.01 eV, and without phonons nothing is absorbed between the two.", "The transition across r²SCAN+rVV10's least direct gap, at a point near k = (0.14, 0.06, 1.46), is weak: its Kane energy 2|p|²/m is 0.28 eV, as a mean over polarisations (0.41 across c and 0.04 along c). The first transition at that point whose mean Kane energy is 1 eV or more lies 0.54 eV higher.", "Up to 10 eV, the mean ε₂, smoothed by 0.1 eV, has peaks of 3.9 at 3.7 eV and 9.9 at 6.2 eV.", "Sunlight (AM1.5G) offers 1.8 mA/cm² above the band gap of 3.01 eV, of which a film 500 nm thick on a mirror, with no reflection at its front, absorbs 0.9 by direct transitions. With only the radiative loss of a perfect absorber with that gap, a film's efficiency would be 2.3%.", "Spin–orbit coupling, which is left out, narrows the least direct gap by 0.42 eV, and may move the onsets by as much. A solar cell's efficiency could be far from this one.", "The remaining notes are on the crystal's structure and ground state.", "The crystal's relaxation moved far from the starting structure.", "Another structure of this formula, one from the Materials Project in space group Cmcm, lies 14 meV per atom below the crystal."]}, "run_times": {"this_property": ["HSE06 single point with band energies (10 atoms, 50 k-points, bands at 3 k-points): 36 s on 16 vCPUs (Intel Xeon).", "r²SCAN+rVV10 single point with independent-particle optics (10 atoms, 4×4×4 k-mesh, 101 bands, k·p interpolation between the k-points): 45 s on 4 vCPUs (Intel Xeon).", "r²SCAN+rVV10 single point with independent-particle optics (10 atoms, 4×4×4 k-mesh, 1 k-point for the optics, 23 empty bands): 25 s on 4 vCPUs (Intel Xeon).", "Together these used 14 vCPU-minutes."]}}